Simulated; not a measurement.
{"formula": "Cs2NaFeCl6", "space_group": "Fm-3m", "property": "refractive index and optical absorption", "method": {"name": "r²SCAN+U+rVV10 by independent particles, moved to HSE06's gap, without excitons, local fields, phonons or spin–orbit coupling", "program": "dft", "known_error": "We have no test on magnets, and in our tests on 54 other crystals with direct gaps over 1.2 eV, it missed the refractive index measured below the gap by 3% on average."}, "notes": ["In a magnet one shift for all transitions is crude, and those within an ion's own shell, which colour many such crystals, are missing. Its magnetic order, with its orbitals, has less symmetry than the given structure, and so adds to any difference between polarisations. Domains, or warmth, would average that part out.", "The onsets share the error of HSE06's gap. In our tests on 44 magnetic insulators of 3d metals, HSE06 missed the measured gap, mostly an edge of absorption, by 0.7 eV on average, and was usually too wide.", "The remaining notes are on the crystal's structure and ground state.", "In our tests on five chlorides and bromides, the gap in r²SCAN with a U was up to 1.5 eV too narrow.", "r²SCAN+U+rVV10 can choose the wrong magnetic order, or give one to a crystal that really has none."], "caution": "Some of these results are doubtful; see the notes after them.", "structure": {"cell": {"a": 10.265}, "sites": [["Cs", "8c", 0.25, 0.25, 0.25], ["Na", "4a", 0, 0, 0], ["Fe", "4b", 0.5, 0.5, 0.5], ["Cl", "24e", 0.2664, 0, 0]], "relaxed_in": "r²SCAN+U+rVV10 (U = 2.5 eV on Fe)", "starting_structure": "a measured one from the Crystallography Open Database"}, "values": {"refractive_index_at_long_wavelengths": 1.8, "electronic_permittivity": 3.25, "refractive_index_at_589_nm": 1.87, "abbe_number": 13, "onset_of_direct_absorption_at_1_per_μm_eV": 3.28, "onset_above_band_gap_eV": 0.17, "onset_of_direct_absorption_at_10_per_μm_eV": 3.52, "direct_absorption_at_589_nm_per_μm": 0, "efficiency_of_an_ideal_solar_cell_0.5_μm_thick_by_direct_absorption_percent": 2.3}, "measured": ["The measured optical gap is 2.48 eV, at 90 K, by optical absorption, on a single crystal, taken here to be of the form with space group Fm-3m (Zhang et al., The Journal of Physical Chemistry C, 2023).", "Another published value of the optical gap is about 2.1 eV, at room temperature, by optical absorption and photoluminescence, on a single crystal, taken here to be of the form with space group Fm-3m (Armer et al., Advanced Photonics Research, 2023).", "A measured optical gap includes the effect of vibrations, which usually narrow it, by as much as 1 eV in the widest gaps. The exciton's binding lowers it too, and only some calculations include that. It can lie above a calculated one where the gap is indirect or forbidden, or where it is read from a Tauc plot, which depends on the kind of transition that is assumed."], "ground_state": {"method": "r²SCAN+U+rVV10", "program": "dft", "energy_above_hull_meV_per_atom": 0, "magnetic_order": "antiferromagnetic"}, "notes_on_the_results": {"notes": ["Every transition is moved up by 0.78 eV, which makes the least direct gap 3.11 eV, as in HSE06. That is also its band gap.", "The transition across r²SCAN+U+rVV10's least direct gap is forbidden or nearly so: its Kane energy 2|p|²/m is under 0.01 eV. The first transition at that point whose mean Kane energy is 1 eV or more lies 2.60 eV higher.", "The polarisations' onsets lie close together: their spread, from where one reaches 1 per μm to where all do, is 0.03 eV.", "Up to 10 eV, the mean ε₂, smoothed, has peaks of 3.9 at 3.9 eV, 2.9 at 5.6 eV and 4.3 at 9.4 eV.", "Sunlight (AM1.5G) offers 1.3 mA/cm² above the band gap of 3.11 eV, of which a film 500 nm thick on a mirror, with no reflection at its front, absorbs 0.9. With only the radiative loss of a perfect absorber with that gap, a film's efficiency would be 2.3%.", "The order of its spins splits polarisations that the given structure makes alike, so the spread of the onsets is unsure, and the birefringence may owe something to that order."]}, "run_times": {"this_property": ["HSE06 single point with band energies (20 atoms, 18 k-points, bands at 5 k-points, spin-polarised): 40 s on 16 vCPUs (AMD EPYC).", "r²SCAN+U+rVV10 single point with independent-particle optics, 2 runs (20 atoms, 108 k-points, spin-polarised): 24 s (1 k-point for the optics, 46 empty bands) and 7.7 min (107 empty bands) on 16 vCPUs.", "Together these used 2.3 vCPU-hours."]}}